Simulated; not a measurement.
{"formula": "MnNb2O6", "space_group": "Pbcn", "property": "Bader charges", "method": {"name": "r²SCAN+U (U = 1.7 eV on Mn), with Bader's analysis of the density", "program": "our DFT code", "known_error": "In our tests on over 100 crystals, our DFT code's and VASP's mean charges of an element differed by 0.01 e in the median, and by about 0.3 e at most, in perchlorates, where our DFT code's match a calculation with all the electrons."}, "notes": ["Sites are numbered by element in the order of the structure's list, and are given only where an element's atoms differ by 0.05 e or more.", "A Bader charge is not an oxidation state: in a salt it's usually smaller, and in an alloy it also counts how the atoms share the space.", "Our own script averages the atoms' charges, and gives any maximum of the density on a bond between two like atoms of a non-metal or metalloid to those atoms.", "The remaining notes are on the crystal's structure and ground state.", "In our tests on oxides of divalent Mn or Ni, the gap in r²SCAN with a U was mostly too narrow, by up to 1.8 eV.", "r²SCAN+U can choose the wrong magnetic order, or give one to a crystal that really has none."], "structure": {"cell": {"a": 14.459, "b": 5.786, "c": 5.08}, "sites": [["Mn", "4c", 0, 0.1776, 0.25], ["Nb", "8d", 0.1621, 0.3181, 0.7584], ["O", "8d", 0.0817, 0.117, 0.9047], ["O", "8d", 0.0987, 0.4005, 0.4397], ["O", "8d", 0.2444, 0.3723, 0.0866]], "relaxed_in": "r²SCAN+U (U = 1.7 eV on Mn)", "starting_structure": "a measured one from the Crystallography Open Database"}, "values": {"mean_charges_e": {"Mn": 1.63, "Nb": 2.84, "O": -1.22}, "charges_of_unlike_sites_e": {"O1": -1.17, "O2": -1.23, "O3": -1.26}, "mean_basin_volumes_Å3": {"Mn": 9.7, "Nb": 9.3, "O": 13.0}}, "ground_state": {"method": "r²SCAN+U", "program": "our DFT code", "energy_above_hull_meV_per_atom": 0, "magnetic_order": "antiferromagnetic"}, "run_times": {"this_property": ["Our DFT code, r²SCAN+U single point with Bader charges (72 atoms, 48 k-points, spin-polarised): 3.3 min on 16 vCPUs (AMD EPYC)."]}}